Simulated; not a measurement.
{"formula": "KNiF3", "space_group": "Pm-3m", "property": "the elastic constants, and the bulk, shear and Young's moduli", "method": {"name": "small strains, starting from the crystal as relaxed in r²SCAN+D4", "program": "our DFT code", "run_in": "r²SCAN+D4", "as_run": ["Our DFT code strained the relaxed crystal, in r²SCAN+D4."], "in_general": "The cell is strained slightly along each independent direction, its atoms are relaxed, and the elastic constants are read from the stresses, in the ground state's own method and magnetic order. The moduli are Hill's means for a dense polycrystal at 0 K. They say how a perfect crystal gives at first, and nothing of when it yields or breaks. Our DFT code, VASP or ABINIT gives the forces and stresses, and our own scripts fit the constants to them. Outside our DFT code they also relax the atoms, and they correct VASP's stress for its cutoff."}, "notes": ["Our DFT code strained the relaxed crystal, in r²SCAN+D4."], "values": {"bulk_modulus_in_GPa": 87, "shear_modulus_in_GPa": 46, "Young's_modulus_in_GPa": 118}, "structure": {"cell": {"a": 4}, "sites": [["K", "1a", 0, 0, 0], ["Ni", "1b", 0.5, 0.5, 0.5], ["F", "3c", 0, 0.5, 0.5]], "relaxed_in": "r²SCAN+D4", "starting_structure": "a measured one from the Crystallography Open Database"}, "notes_on_the_results": {"notes": ["Elastic constants in GPa (atoms relaxed under strains of about 1%): C₁₁ = 168, C₁₂ = 47.0, C₄₄ = 38.7.", "A polycrystal, by Hill's mean: bulk modulus 87.3 GPa, shear modulus 46.3 GPa, Young's modulus 118 GPa, Poisson's ratio 0.27.", "A scan of these strained cells with the program dftd4 found no sharp step in D4."]}, "run_times": {"this_calculation": ["Our DFT code, r²SCAN+D4 relaxation in a fixed cell for the elastic constants, 2 runs (10 atoms, 5×5×5 k-mesh, spin-polarised, 1 step): 5 s each on 16 vCPUs (AMD EPYC).", "Our DFT code, r²SCAN+D4 relaxation in a fixed cell for the elastic constants (10 atoms, 5×5×5 k-mesh, spin-polarised, 1 step): 6 s on 4 vCPUs (AMD EPYC).", "dftd4, D4 dispersion coefficients under strain (10 atoms): 1 s on 4 vCPUs (AMD EPYC).", "Together these used 3.1 vCPU-minutes."]}}